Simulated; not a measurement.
{"formula": "Ni9Sn2Ge", "space_group": "P4/mmm", "property": "band gap", "method": {"name": "HSE06, without phonons or spin–orbit coupling", "program": "dft", "known_error": "In our tests HSE06 closed several narrow gaps, of up to 0.3 eV, and an optical one of 0.75 eV. A zero can also be false where the real crystal has a lower symmetry."}, "caution": "The crystal's structure or ground state is in some doubt; see the notes after the results.", "structure": {"cell": {"a": 3.646, "c": 10.867}, "sites": [["Ni", "1a", 0, 0, 0], ["Ni", "2e", 0, 0.5, 0.5], ["Ni", "2g", 0, 0, 0.328], ["Ni", "4i", 0, 0.5, 0.1549], ["Sn", "2h", 0.5, 0.5, 0.3286], ["Ge", "1c", 0.5, 0.5, 0]], "relaxed_in": "r²SCAN", "starting_structure": "a calculated one from the Alexandria database"}, "values": {"band_gap_eV": 0.0, "sizes_of_the_largest_moments_within_atomic_spheres_μB": {"Ni": 0.79}}, "ground_state": {"method": "r²SCAN", "program": "dft", "energy_above_hull_meV_per_atom": 9, "band_gap_eV": 0.0, "band_gap_with_spin_orbit_eV": 0.0, "magnetic_order": "ferromagnetic", "kind_of_order_is_decided_in_this_method": false}, "notes_on_the_results": {"notes": ["Neither spin has a gap at the Fermi level in HSE06.", "HSE06's run for the gap ends with other moments than the ground state's: the net moment per formula unit goes from 0.43 to 2.08 μB, the moment on one Ni goes from 0.06 to 0.58 μB and some moments are opposed to the others.", "The remaining notes are on the crystal's structure and ground state.", "The magnetic order is undecided, since the lowest states are too close to rank with confidence. DFT often gives a metal weak moments that the real one lacks, so this one's may not be real."]}, "run_times": {"this_property": ["HSE06 single point with band energies (12 atoms, 128 k-points, bands at 2 k-points, spin-polarised): 98 s on 16 vCPUs (AMD EPYC)."]}}